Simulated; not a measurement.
{"formula": "Sc2CoAs2", "space_group": "P6_3/mmc", "property": "magnetocrystalline anisotropy and orbital moments", "method": {"name": "r²SCAN with spin–orbit coupling, in the projected form, by second variation, summed by tetrahedra", "program": "dft", "known_error": "On 20 ferromagnetic metals in our tests, given their measured structures and orders, it had the measured easy direction for 16 and the anisotropy constant within a factor of two for 10, but another order can reverse its sign. r²SCAN has no unique form for spins that can tilt. On 60 random magnets with small cells, in the DFT code but with smearing, older PAW data and coarser k-meshes, the spin–orbit part in its multicollinear form, which we trust less, differed from the projected form's by a median of 21%, and had the other sign for 6. In the projected form, second variation came within 10% of self-consistent runs for 56 of the 58 of those that had both."}, "notes": ["The anisotropy is for 0 K, and includes the dipolar energy. We haven't tested the orbital moments against measurements.", "The remaining notes are on the crystal's structure and ground state.", "r²SCAN puts the magnetic metals Cr, Fe and Co too low in energy beside many of their compounds, so one that has been made can seem unstable, most of all where that element is among its competing phases.", "A non-collinear magnetic order, of which none was calculated, may be lower.", "r²SCAN can give a metal moments that are too large, or that the real one lacks, and can choose the wrong order."], "structure": {"cell": {"a": 4.061, "c": 12.265}, "sites": [["Sc", "4f", "1/3", "2/3", 0.6177], ["Co", "2b", 0, 0, 0.25], ["As", "2a", 0, 0, 0], ["As", "2c", "1/3", "2/3", 0.25]], "relaxed_in": "r²SCAN", "starting_structure": "a calculated one from the Alexandria database"}, "values": {"anisotropy_constant_MJ_per_m3": 0.056, "anisotropy_energy_meV_per_magnetic_atom": 0.031, "easy_axis": "[120]", "hard_axis": "a", "direction_is_clear_of_the_k_point_error": true, "orbital_moments_μB": {"spins along [120]": {"Sc": -0.003, "Co": 0.068}, "spins along c": {"Sc": -0.001, "Co": 0.037}}}, "ground_state": {"method": "r²SCAN", "program": "dft", "energy_above_hull_meV_per_atom": 145, "magnetic_order": "antiferromagnetic"}, "notes_on_the_results": {"notes": ["In the calculated order, spins are opposed in 2/3 of the Co–Co pairs at 4.06 Å. The real crystal's pattern can be another.", "Spin–orbit coupling is added to the collinear state by second variation. In r²SCAN the spin moments within atomic spheres are Co ±1.17 μB.", "The easiest direction is [120]. Spins along c cost 0.0309 meV per magnetic atom more, and along a, the hardest, 0.0384. The barrier between the first two is K = 0.056 MJ/m³, to within about 0.007 from the k-points and how they are summed. The order has less symmetry than the crystal, and this is for the domain whose spins are reversed by the shortest step along [110] and kept by that along a.", "In meV per magnetic atom, the energy along c less that along [120] is made of +0.041 from spin–orbit coupling in second variation with smearing, −0.007 from removing the smearing and −0.003 from the dipolar fields between the atoms (without a sample's shape). Half the change in each element's spin–orbit energy is Sc −0.004, Co +0.057, As −0.013. That splits what two elements cause together equally between them, and would add up to the first part if second order were exact.", "Orbital moments are means over a site's atoms, projected on orthogonalised (Löwdin) atomic orbitals, in second variation, and positive where parallel to the atom's spin.", "The dipolar part is summed over the spin density of the run without spin–orbit coupling. It leaves out each atom's field on itself, taking an atom to be all the points that lie nearest to it. With touching spheres as the atoms, it would be −0.0048 meV per magnetic atom, in place of −0.0031.", "In its projected form, r²SCAN sees the spin density only along the direction that is being tested, so a tilt of the spins away from that direction has no exchange field.", "The finest k-mesh has 1,200 points. The directions' energies are summed on it by tetrahedra, which have no smearing but converge more slowly with the k-mesh. The density, the spin and orbital moments and the elements' shares have a Gaussian smearing of 0.1 eV. The PAW data and the cutoff, of 561 eV, are the defaults of the DFT code."]}, "run_times": {"this_property": ["r²SCAN single point (20 atoms, 150 k-points, spin-polarised): 64 s on 8 vCPUs (Intel Xeon).", "NumPy and SciPy, dipolar sum over the spin density: 12 s on 8 vCPUs (Intel Xeon).", "r²SCAN single point with force-theorem magnetic anisotropy, continued from the converged state (20 atoms, 150 k-points, 1,200-point k-mesh for the non-self-consistent bands, spin-polarised): 17 min on 8 vCPUs (Intel Xeon).", "Together these used 2.4 vCPU-hours."]}}